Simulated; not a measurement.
{"formula": "SrGaAlS4", "space_group": "P4/nbm", "property": "infrared spectrum", "method": {"name": "r²SCAN, from the harmonic vibrations at Γ and the Born charges", "program": "dft", "known_error": "In our tests of r²SCAN on 200 measured infrared and Raman lines of 41 crystals, half of the frequencies were within 1.6% and nine in ten within 7%, soft ones worst, but no intensity was compared with a measurement."}, "notes": ["By symmetry, the optical modes are 2A1g + B1g + 4B2g + 6Eg, seen in Raman spectra alone; 4A2u + 5Eu, seen in infrared spectra alone; and A1u + 2A2g + 2B1u + B2u, seen in neither.", "Only a few kinds of bond are examined in naming a mode's motion, so it may also stretch others.", "The lines are at their harmonic, transverse frequencies. Stability away from Γ wasn't calculated. Intensities are areas, averaged over directions and for a mole of the formula as it's written. A relative one has the largest as 100, and is null where symmetry forbids the line. Brackets give the direction of the field that is absorbed. Only the main shares of the kinetic energy are given.", "The remaining notes are on the crystal's structure and ground state.", "The gap in r²SCAN is typically 20 to 30% too narrow, by our tests."], "caution": "Some of these results are doubtful; see the notes after them.", "values": {"infrared_active_lines": 9, "strongest_line_cm-1": 326, "its_intensity_km_per_mol": 729, "total_intensity_km_per_mol": 2446, "highest_polar_longitudinal_frequency_cm-1": 511, "lines": [{"frequency_cm-1": 59, "symmetry": "A2g", "relative_intensity": null, "raman_active": false, "kinetic_energy": "Sr 93%"}, {"frequency_cm-1": 74, "symmetry": "Eg", "relative_intensity": null, "raman_active": true, "kinetic_energy": "Sr 36%, Ga 35%, S 22%"}, {"frequency_cm-1": 91, "symmetry": "A2u (∥ c)", "relative_intensity": 6, "raman_active": false, "kinetic_energy": "Sr 71%, S 16%"}, {"frequency_cm-1": 97, "symmetry": "B2g", "relative_intensity": null, "raman_active": true, "kinetic_energy": "S 48%, Ga 36%, Al 16%"}, {"frequency_cm-1": 108, "symmetry": "Eu (⊥ c)", "relative_intensity": 13, "raman_active": false, "kinetic_energy": "Sr 49%, Ga 38%"}, {"frequency_cm-1": 118, "symmetry": "B2u", "relative_intensity": null, "raman_active": false, "kinetic_energy": "S 100%"}, {"frequency_cm-1": 124, "symmetry": "Eg", "relative_intensity": null, "raman_active": true, "kinetic_energy": "Sr 60%, Ga 26%"}, {"frequency_cm-1": 147, "symmetry": "A2g", "relative_intensity": null, "raman_active": false, "kinetic_energy": "S 93%"}, {"frequency_cm-1": 150, "symmetry": "Eu (⊥ c)", "relative_intensity": 17, "raman_active": false, "kinetic_energy": "S 43%, Al 24%, Sr 21%"}, {"frequency_cm-1": 156, "symmetry": "Eg", "relative_intensity": null, "raman_active": true, "kinetic_energy": "S 51%, Al 31%, Ga 16%"}, {"frequency_cm-1": 172, "symmetry": "B1g", "relative_intensity": null, "raman_active": true, "kinetic_energy": "S 100%"}, {"frequency_cm-1": 198, "symmetry": "Eg", "relative_intensity": null, "raman_active": true, "kinetic_energy": "S 93%"}, {"frequency_cm-1": 202, "symmetry": "A1u", "relative_intensity": null, "raman_active": false, "kinetic_energy": "S 100%"}, {"frequency_cm-1": 209, "symmetry": "Eu (⊥ c)", "relative_intensity": 26, "raman_active": false, "kinetic_energy": "S 89%"}, {"frequency_cm-1": 241, "symmetry": "B2g", "relative_intensity": null, "raman_active": true, "kinetic_energy": "S 45%, Ga 42%"}, {"frequency_cm-1": 247, "symmetry": "A2u (∥ c)", "relative_intensity": 15, "raman_active": false, "kinetic_energy": "Ga 47%, S 46%"}, {"frequency_cm-1": 294, "symmetry": "Eu (⊥ c)", "relative_intensity": 33, "raman_active": false, "kinetic_energy": "S 75%, Ga 23%", "motion": "stretches Ga–S"}, {"frequency_cm-1": 305, "symmetry": "B1u", "relative_intensity": null, "raman_active": false, "kinetic_energy": "S 100%"}, {"frequency_cm-1": 319, "symmetry": "Eg", "relative_intensity": null, "raman_active": true, "kinetic_energy": "S 79%, Ga 18%", "motion": "stretches Ga–S"}, {"frequency_cm-1": 323, "symmetry": "A1g", "relative_intensity": null, "raman_active": true, "kinetic_energy": "S 100%"}, {"frequency_cm-1": 326, "symmetry": "A2u (∥ c)", "relative_intensity": 100, "raman_active": false, "kinetic_energy": "S 68%, Ga 20%", "motion": "stretches Ga–S"}, {"frequency_cm-1": 346, "symmetry": "B2g", "relative_intensity": null, "raman_active": true, "kinetic_energy": "S 70%, Ga 18%", "motion": "stretches Ga–S"}, {"frequency_cm-1": 361, "symmetry": "B1u", "relative_intensity": null, "raman_active": false, "kinetic_energy": "S 100%"}, {"frequency_cm-1": 362, "symmetry": "A1g", "relative_intensity": null, "raman_active": true, "kinetic_energy": "S 100%"}, {"frequency_cm-1": 436, "symmetry": "Eu (⊥ c)", "relative_intensity": 90, "raman_active": false, "kinetic_energy": "Al 58%, S 40%", "motion": "stretches Al–S"}, {"frequency_cm-1": 464, "symmetry": "Eg", "relative_intensity": null, "raman_active": true, "kinetic_energy": "Al 54%, S 41%", "motion": "stretches Al–S"}, {"frequency_cm-1": 482, "symmetry": "B2g", "relative_intensity": null, "raman_active": true, "kinetic_energy": "Al 59%, S 36%", "motion": "stretches Al–S"}, {"frequency_cm-1": 488, "symmetry": "A2u (∥ c)", "relative_intensity": 35, "raman_active": false, "kinetic_energy": "Al 66%, S 29%", "motion": "stretches Al–S"}]}, "structure": {"origin_choice": 2, "cell": {"a": 7.487, "c": 5.948}, "sites": [["Sr", "2a", 0.25, 0.25, 0], ["Ga", "2d", 0.75, 0.25, 0.5], ["Al", "2c", 0.75, 0.25, 0], ["S", "8m", 0.0873, 0.9127, 0.2445]], "relaxed_in": "r²SCAN", "starting_structure": "a calculated one, made by putting other elements into a structure from the Materials Project or the Crystallography Open Database and relaxing it with the learned potential PET-OMat"}, "ground_state": {"method": "r²SCAN", "program": "dft", "energy_above_hull_meV_per_atom": 21, "magnetic_order": "none"}, "notes_on_the_results": {"notes": ["The second strongest line, at 436 cm⁻¹, is 90% as strong as the strongest, so a small error could make them change places.", "The Born charges, as means over directions and each element's atoms, are 2.53 for Sr, 2.68 for Ga, 2.24 for Al and −1.86 for S. A line's dipole needn't follow from the mean Born charges, since their principal values run from 1.92 to 2.84 for Sr, from 2.11 to 3.83 for Ga, from 1.89 to 2.93 for Al and from −2.40 to −1.41 for S."]}, "run_times": {"this_property": ["r²SCAN DFPT Γ-point phonons, permittivity and Born charges with their ground state (14 atoms, 36 k-points, further k-points of its own for the field's response): 23 s on 16 vCPUs (AMD EPYC)."]}}